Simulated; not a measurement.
{"material": "amorphous SiO₂/largely crystalline HfO₂ with an oxide layer of 75% Dy and 25% Sn", "family": "dipole layers between amorphous silica and largely crystalline hafnia", "design": {"dopant": "Dy", "codopant": "Sn", "share": 25}, "added_cations_1e14_per_cm2": {"Dy": 5.44, "Sn": 1.81}, "method": "Learned potentials made this structure. NEP89 quenched the two films, and PET-MAD relaxed them, and then, with every mass set to 25 u, melted the middle of the stack at 5000 K, held it at 3200 K for 4.5 ps, cooled it to 1400 K in 9 ps and then to 100 K, and relaxed it. r²SCAN in our DFT code at 500 eV (PAW, Γ point, dipole correction) then relaxed it for up to 12 steps, towards 0.12 eV/Å. Atoms tagged 0 stayed where the potentials put them, and those tagged 2 moved as one body. The undoped stacks' and crystalline oxides' values were calculated beforehand in our DFT code, with the same PAW files. A threshold shift is the vacuum step of a blank, which is the same stack with a layer of HfO₂, less this stack's. The learned potential is poor for open 4f shells, so it melted Y in place of Dy, and only the DFT relaxation tells the two apart. There Dy is trivalent, with its 4f electrons held in the core, so their levels are left out of the gap.", "check_against_measurements": "This method missed its check: for six elements, differences between mean shifts were 0.32 V off, where 0.25 was allowed and predicting no change gives 0.44. That supports a large change's direction, and not its size. The other quantities are unchecked. Measured with Dy alone, in other stacks: about −0.25 V from a 1 nm cap, of which an unknown share reached the interface (Van Elshocht et al., Journal of Vacuum Science and Technology B 27, 209, 2009). No measured shift was compared for Sn.", "limits": "There is no silicon channel, gate metal or fixed charge, and the layer was put at the interface by hand. The potentials have no explicit long-range electrostatics. PET-MAD's energies favour large dipoles more than r²SCAN's do, so it probably exaggerates differences between layers. The slab's free faces can set its gap. The melt's height is fixed by an assumed volume for each oxide, which the added thickness mostly repeats.", "note": "This is one small glass. Its step scatters from glass to glass by 0.6 to 1.2 V, depending on the layer, so only the mean of many is a prediction. A state's shares are as our DFT code divides it among the atoms, and another division would give other shares.", "caution": "Some of these results are doubtful; see the notes after them.", "zero_of_the_shifts": "The blank only adds HfO₂ to HfO₂, which should shift nothing, yet its vacuum step lies 0.26 ± 0.05 V from that of the stack with no layer, for an unknown cause. So the zero of these shifts is unsure by about that much, and those from the blank were mostly more negative than the measured ones. This layer's mean shift is negative from the blank and positive from the stack with no layer, so the calculation doesn't show which way it moves a threshold.", "threshold_shift_of_all_cells_V": {"mean": -0.245, "standard_error": 0.073, "cells": 123, "mean_from_the_stack_with_no_layer": 0.01}, "r2SCAN": {"vacuum_step_hafnia_less_silica_eV": -1.466, "slab_gap_eV": 3.56, "highest_filled_state_shares": {"O": 0.95, "Si": 0.04, "Hf": 0.0, "Sn": 0.0, "Dy": 0.01}, "lowest_empty_state_shares": {"O": 0.57, "Si": 0.01, "Hf": 0.04, "Sn": 0.3, "Dy": 0.07}, "threshold_shift_V": 0.077, "largest_force_left_eV_per_angstrom": 0.105, "dopants": {"Dy": {"effective_coordination_number": 5.18, "oxygen_bond_angstrom": 2.271, "share_of_its_oxygens_on_Si": 0.43, "share_of_its_oxygens_on_Hf": 0.54}, "Sn": {"effective_coordination_number": 4.4, "oxygen_bond_angstrom": 1.999, "share_of_its_oxygens_on_Si": 0.11, "share_of_its_oxygens_on_Hf": 0.67}}, "Si_O_Si_bridges": 44, "oxygens_on_one_Si": 9, "O_O_bonds": 0}, "structure_from_the_learned_potentials": {"cell_angstrom": [10.5, 10.5, 29.0], "elements": "O O O Si O O Si Si O O O O O O Si O O Si Si O O O Si O O Si Si Si Si O O O Si Si O O O O O O O O O Si O Si O O O O O O Si Si Si O Si O Si O Si O O Si O Si Si O O O O O O O Hf O O O Hf O O O Hf O O O O Hf Hf Hf O Hf Hf Hf O Hf Hf O Hf O Hf Hf O O O Hf Hf O O O O O Hf O O O Hf O O O Hf Hf O Hf O Hf Hf O O O O O O O O O Hf O O O O O O O Sn O Dy O Dy O O O Dy O Sn O O Dy Dy Dy O O O O O", "tags": "001010111011001110000110000011110101011110001100110011000111111100001100212122211211121222112121112111212212211112122212222121111112221122221212111111111111111111111", "positions_angstrom": [[1.993, 1.491, 8.783], [4.124, 2.274, 7.386], [4.416, 0.523, 12.738], [9.264, 4.665, 5.861], [8.765, 8.872, 10.069], [5.684, 2.677, 5.354], [4.619, 9.732, 9.397], [3.452, 3.701, 11.318], [3.985, 3.639, 13.061], [8.797, 4.752, 7.416], [0.477, 9.093, 15.457], [0.867, 5.842, 9.708], [2.145, 7.383, 7.846], [10.11, 0.345, 8.538], [6.175, 5.19, 10.384], [10.138, 4.911, 11.739], [3.418, 3.581, 9.638], [0.971, 0.713, 7.775], [4.201, 2.12, 5.78], [4.209, 0.537, 5.418], [8.827, 8.846, 5.871], [2.339, 4.922, 11.722], [8.724, 10.242, 9.122], [0.707, 1.694, 6.492], [6.186, 9.282, 5.85], [2.077, 8.446, 6.613], [9.853, 7.606, 6.181], [4.667, 9.713, 6.239], [2.987, 3.288, 14.301], [7.749, 9.82, 12.7], [7.462, 5.066, 11.394], [6.505, 4.46, 8.98], [0.854, 7.152, 8.81], [8.769, 4.099, 11.354], [7.365, 2.613, 7.485], [5.073, 7.54, 12.268], [4.688, 10.034, 7.827], [3.874, 8.345, 9.908], [10.258, 9.569, 12.069], [0.938, 8.48, 9.819], [2.169, 9.951, 11.872], [10.065, 7.369, 7.807], [2.804, 2.816, 5.207], [7.881, 3.848, 8.403], [3.983, 0.506, 10.115], [8.557, 3.09, 14.266], [1.689, 9.894, 7.218], [1.978, 3.761, 7.484], [1.171, 7.242, 12.012], [5.988, 6.716, 9.945], [3.549, 8.567, 5.938], [7.71, 10.076, 7.874], [3.321, 0.67, 11.585], [0.989, 5.725, 11.332], [2.926, 2.761, 8.353], [8.186, 3.61, 5.188], [1.425, 3.113, 6.099], [5.991, 9.327, 10.236], [8.722, 9.804, 11.452], [1.756, 2.374, 13.998], [5.26, 7.909, 10.74], [8.559, 3.0, 12.599], [8.608, 0.554, 17.257], [1.06, 8.792, 11.395], [9.304, 6.249, 5.445], [7.235, 2.443, 5.863], [7.643, 9.903, 6.264], [7.726, 0.898, 5.572], [8.77, 3.535, 9.794], [4.902, 4.656, 11.224], [0.268, 4.088, 5.528], [0.856, 7.983, 5.63], [8.197, 4.819, 23.759], [5.593, 6.556, 19.065], [1.652, 3.066, 23.383], [7.039, 1.872, 19.059], [8.194, 1.32, 23.755], [0.181, 10.067, 21.998], [9.567, 8.316, 22.284], [2.827, 10.222, 18.351], [3.265, 3.063, 18.198], [0.179, 3.068, 21.996], [4.968, 9.944, 19.096], [1.719, 7.893, 19.709], [0.467, 7.222, 17.413], [2.904, 10.074, 21.8], [1.212, 1.339, 16.547], [1.653, 10.067, 23.385], [1.653, 6.566, 23.379], [6.904, 6.567, 23.387], [5.776, 3.642, 17.377], [5.314, 3.002, 19.306], [4.319, 8.319, 22.282], [1.556, 9.994, 19.837], [2.947, 8.319, 23.751], [8.612, 10.116, 19.607], [7.358, 6.32, 19.779], [5.099, 1.047, 17.633], [6.9, 3.066, 23.384], [5.447, 5.425, 15.433], [8.628, 3.186, 19.551], [1.973, 3.275, 19.736], [0.504, 1.318, 23.811], [6.888, 9.435, 18.98], [2.947, 4.816, 23.75], [9.567, 1.317, 22.284], [3.178, 1.143, 16.833], [5.756, 8.321, 23.812], [5.429, 3.066, 21.994], [8.363, 3.254, 17.346], [9.309, 1.382, 20.243], [0.122, 3.121, 18.627], [6.865, 1.644, 16.857], [2.906, 6.569, 21.796], [4.069, 7.726, 14.964], [5.432, 6.569, 21.997], [4.314, 1.316, 22.284], [0.506, 4.82, 23.809], [4.599, 8.787, 17.438], [8.155, 10.068, 21.8], [6.902, 10.067, 23.384], [9.565, 4.818, 22.284], [8.197, 8.317, 23.757], [3.517, 6.542, 19.549], [0.506, 8.314, 23.81], [4.068, 4.605, 16.617], [0.14, 6.647, 19.269], [9.403, 5.019, 20.188], [1.604, 5.288, 19.641], [4.55, 1.28, 20.168], [4.117, 4.592, 20.156], [8.154, 6.567, 21.801], [0.182, 6.567, 21.99], [5.755, 4.817, 23.808], [8.505, 6.464, 18.174], [7.148, 2.359, 14.835], [4.318, 4.817, 22.28], [5.753, 1.317, 23.81], [2.9, 3.063, 21.797], [2.946, 1.319, 23.76], [3.273, 6.199, 17.569], [8.151, 3.071, 21.8], [9.263, 8.165, 20.189], [5.433, 10.068, 21.991], [10.006, 2.108, 16.964], [2.961, 10.296, 15.453], [9.41, 8.588, 16.742], [8.606, 4.586, 14.809], [6.347, 0.7, 13.479], [8.451, 0.655, 10.487], [6.32, 10.415, 15.511], [3.873, 2.67, 15.576], [7.436, 5.323, 16.423], [4.228, 8.427, 20.205], [5.68, 8.522, 15.828], [7.432, 7.631, 15.921], [9.691, 2.067, 14.908], [2.43, 8.276, 16.496], [1.08, 0.383, 14.36], [4.34, 5.972, 13.534], [6.906, 4.355, 19.774], [2.805, 4.812, 14.969], [1.546, 1.41, 20.182], [2.75, 2.179, 11.523], [10.398, 9.845, 18.675]]}, "structure_after_r2SCAN": {"cell_angstrom": [10.5, 10.5, 29.0], "elements": "O O O Si O O Si Si O O O O O O Si O O Si Si O O O Si O O Si Si Si Si O O O Si Si O O O O O O O O O Si O Si O O O O O O Si Si Si O Si O Si O Si O O Si O Si Si O O O O O O O Hf O O O Hf O O O Hf O O O O Hf Hf Hf O Hf Hf Hf O Hf Hf O Hf O Hf Hf O O O Hf Hf O O O O O Hf O O O Hf O O O Hf Hf O Hf O Hf Hf O O O O O O O O O Hf O O O O O O O Sn O Dy O Dy O O O Dy O Sn O O Dy Dy Dy O O O O O", "tags": "001010111011001110000110000011110101011110001100110011000111111100001100212122211211121222112121112111212212211112122212222121111112221122221212111111111111111111111", "positions_angstrom": [[1.993, 1.491, 8.783], [4.124, 2.274, 7.386], [4.244, 0.526, 12.671], [9.264, 4.665, 5.861], [8.77, 8.78, 9.98], [5.684, 2.677, 5.354], [4.593, 9.683, 9.389], [3.418, 3.65, 11.241], [3.874, 3.471, 12.906], [8.797, 4.752, 7.416], [0.1, 8.906, 15.205], [0.82, 5.828, 9.687], [2.145, 7.383, 7.846], [10.11, 0.345, 8.538], [6.195, 5.196, 10.41], [10.116, 4.823, 11.721], [3.489, 3.6, 9.586], [0.971, 0.713, 7.775], [4.201, 2.12, 5.78], [4.209, 0.537, 5.418], [8.827, 8.846, 5.871], [2.316, 4.904, 11.653], [8.738, 10.202, 9.106], [0.707, 1.694, 6.492], [6.186, 9.282, 5.85], [2.077, 8.446, 6.613], [9.853, 7.606, 6.181], [4.667, 9.713, 6.239], [2.75, 3.052, 14.033], [7.673, 9.513, 12.616], [7.464, 4.977, 11.412], [6.518, 4.484, 8.992], [0.854, 7.152, 8.81], [8.754, 4.003, 11.312], [7.365, 2.613, 7.485], [5.028, 7.547, 12.305], [4.688, 10.034, 7.827], [3.931, 8.246, 9.866], [10.187, 9.454, 12.059], [0.932, 8.462, 9.811], [2.052, 9.922, 11.827], [10.065, 7.369, 7.807], [2.804, 2.816, 5.207], [7.881, 3.848, 8.403], [3.86, 0.411, 10.071], [8.336, 2.879, 14.08], [1.689, 9.894, 7.218], [1.978, 3.761, 7.484], [1.126, 7.175, 11.998], [6.128, 6.756, 10.043], [3.549, 8.567, 5.938], [7.71, 10.076, 7.874], [3.17, 0.655, 11.512], [0.932, 5.667, 11.299], [2.926, 2.761, 8.353], [8.186, 3.61, 5.188], [1.425, 3.113, 6.099], [5.951, 9.378, 10.308], [8.662, 9.63, 11.399], [1.527, 2.146, 13.676], [5.291, 7.909, 10.785], [8.504, 2.82, 12.435], [8.204, 0.265, 17.008], [1.011, 8.723, 11.385], [9.304, 6.249, 5.445], [7.235, 2.443, 5.863], [7.643, 9.903, 6.264], [7.726, 0.898, 5.572], [8.778, 3.479, 9.751], [4.863, 4.713, 11.208], [0.268, 4.088, 5.528], [0.856, 7.983, 5.63], [7.741, 4.541, 23.428], [5.157, 6.273, 18.735], [1.197, 2.788, 23.052], [6.614, 1.609, 18.754], [7.739, 1.041, 23.424], [-0.274, 9.789, 21.667], [9.112, 8.038, 21.953], [2.426, 9.921, 18.001], [2.876, 2.803, 17.884], [-0.276, 2.79, 21.665], [4.569, 9.659, 18.776], [1.28, 7.609, 19.357], [0.03, 6.952, 17.077], [2.448, 9.796, 21.469], [0.861, 1.124, 16.289], [1.198, 9.789, 23.054], [1.198, 6.287, 23.048], [6.448, 6.288, 23.056], [5.404, 3.385, 17.069], [4.893, 2.728, 18.992], [3.864, 8.041, 21.95], [1.179, 9.714, 19.509], [2.492, 8.041, 23.42], [8.21, 9.84, 19.267], [6.92, 6.059, 19.458], [4.716, 0.795, 17.348], [6.444, 2.788, 23.053], [5.084, 5.247, 15.186], [8.195, 2.921, 19.245], [1.574, 3.01, 19.414], [0.049, 1.04, 23.48], [6.479, 9.145, 18.685], [2.492, 4.538, 23.418], [9.112, 1.039, 21.953], [2.817, 0.902, 16.526], [5.301, 8.042, 23.481], [4.974, 2.788, 21.662], [7.978, 2.954, 17.067], [8.876, 1.105, 19.912], [-0.29, 2.874, 18.351], [6.466, 1.411, 16.57], [2.45, 6.29, 21.464], [3.622, 7.513, 14.716], [4.976, 6.29, 21.666], [3.859, 1.038, 21.953], [0.051, 4.542, 23.478], [4.248, 8.551, 17.111], [7.7, 9.789, 21.469], [6.447, 9.789, 23.052], [9.11, 4.539, 21.953], [7.742, 8.039, 23.426], [3.069, 6.269, 19.226], [0.051, 8.036, 23.479], [3.701, 4.395, 16.336], [-0.303, 6.361, 18.922], [8.958, 4.754, 19.868], [1.158, 5.007, 19.301], [4.107, 1.006, 19.847], [3.667, 4.314, 19.831], [7.698, 6.289, 21.47], [-0.274, 6.288, 21.659], [5.3, 4.539, 23.477], [8.079, 6.171, 17.859], [6.892, 2.156, 14.547], [3.863, 4.539, 21.948], [5.298, 1.038, 23.479], [2.445, 2.784, 21.465], [2.49, 1.04, 23.428], [2.835, 5.968, 17.259], [7.696, 2.792, 21.468], [8.832, 7.877, 19.855], [4.978, 9.79, 21.66], [9.627, 1.774, 16.761], [2.572, 10.071, 15.148], [9.01, 8.341, 16.41], [8.383, 4.364, 14.634], [6.234, 0.48, 13.202], [8.425, 0.536, 10.512], [5.985, 10.195, 15.202], [3.575, 2.432, 15.324], [7.066, 5.078, 16.143], [3.775, 8.161, 19.874], [5.29, 8.303, 15.479], [7.027, 7.397, 15.619], [9.41, 1.796, 14.708], [2.014, 8.075, 16.234], [0.703, 0.202, 14.103], [4.038, 5.854, 13.31], [6.474, 4.093, 19.468], [2.48, 4.562, 14.69], [1.118, 1.132, 19.818], [2.62, 2.16, 11.329], [10.011, 9.567, 18.358]]}, "notes_on_the_results": {"known_limit": "Where our DFT code holds a lanthanide's 4f shell in the core, it uses pslibrary's PAW files with an added f projector. That projector was set by agreement with VASP, so a repeat in VASP isn't wholly independent. "}, "run_times": ["melt and quench of 2 cells with the learned potential PET-MAD, 64 runs (165 atoms): 2,145 to 5,283 s each on 4 vCPUs (AMD EPYC, Intel Xeon).", "r²SCAN relaxation in our DFT code, 126 runs (165 atoms): 118 to 1,327 s each on 16 vCPUs (AMD EPYC, Intel Xeon).", "HSE06 single point in our DFT code, 4 runs (165 atoms): 868 to 1,175 s each on 16 vCPUs (AMD EPYC, Intel Xeon)."]}